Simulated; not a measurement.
{"formula": "TaMoC", "space_group": "P3m1", "property": "optical response and colour of a metal", "method": {"name": "r²SCAN", "program": "dft", "known_error": "In our tests on 21 metals, its reflectance near 633 nm missed the measured one by 4 percentage points in the median, but by 19 to 28 in copper, TiN and AuAl₂, and in an earlier test by 38 in VN."}, "notes": ["The spectrum is that of independent particles, without local fields or spin–orbit coupling. The free electrons' damping isn't calculated, but taken as 0.1 eV. The transitions between bands are smeared by 0.1 eV, and their lifetimes, which would smooth peaks and dips, are left out.", "A reflectance is a flat surface's at normal incidence, and the colour is that of its mirror reflection in daylight. They and ε are means over polarisations. The film is free-standing and has that mean ε, and the sunlight is AM1.5G. The sphere is far smaller than the wavelength, and a value for a range is a mean over photon energy. The dip is the lowest clear local minimum from 390 to 750 nm, and its place is only rough.", "The lowest plasmon is taken as the first energy at which ε₁ rises through zero with an ε₂ under 2, or under 5 if that zero is sharp. The strongest peak of energy loss can lie far higher. Over 8 eV ε₁ often grazes zero, so the plasmon can be many eV wide, and another zero could have counted. Its energy hasn't been tested against measurement."], "caution": "The crystal's structure or ground state is in some doubt; see the notes after the results.", "structure": {"cell": {"a": 3.095, "c": 4.747}, "sites": [["Ta", "1a", 0, 0, 0], ["Mo", "1b", "1/3", "2/3", 0.5017], ["C", "1c", "2/3", "1/3", 0.2592]], "relaxed_in": "r²SCAN", "starting_structure": "a calculated one from the Alexandria database"}, "values": {"unscreened_plasma_energy_of_free_electrons_eV": 5.34, "least_unscreened_plasma_energy_over_polarisations_eV": 5.14, "polarisation_of_plasmon_and_onset": "along c", "lowest_plasmon_eV": 12.41, "interband_onset_eV": null, "reflectance_percent": {"450 nm": 49, "550 nm": 52, "633 nm": 55, "650 nm": 56}, "permittivity_at_633_nm": {"ε1": 1.5, "ε2": 23}, "dip_in_reflectance": {"wavelength_nm": 480, "reflectance_percent": 47}, "interband_ε2": {"0.5 eV": 6.8, "0.75 eV": 15, "1 eV": 24, "1.25 eV": 29, "1.5 eV": 39, "2 eV": 22, "3 eV": 21, "5 eV": 12}, "colour_CIELAB": {"L*": 77, "a*": 3, "b*": 2, "C*": 4}, "sunlight_absorbed_by_an_opaque_piece_percent": 43, "daylight_through_a_10_nm_film_percent": 22, "width_of_hyperbolic_range_eV": 0.0, "absorption_of_a_small_sphere_in_water_um2_per_um3": {"400 to 700 nm": 11, "700 to 1350 nm": 3.8}, "mean_interband_ε2_from_800_to_2500_nm": 23}, "ground_state": {"method": "r²SCAN", "program": "dft", "energy_above_hull_meV_per_atom": 58, "magnetic_order": "none"}, "notes_on_the_results": {"notes": ["The free electrons' plasma energy is 5.34 eV (5.1 across c and 5.7 along c). The plasmon is given for light polarised along c, where the crystal conducts best. That polarisation's ε₁ first rises through zero at 0.85 eV, but with an ε₂ of 21 that is too damped to count as a plasmon. The lowest zero that is sharp, or has little loss, is the plasmon at 12.41 eV.", "Up to 8 eV, the mean ε₂ of the transitions between bands has local peaks of 39 at 1.5 eV and 22 at 2.9 eV. For light polarised along c, the ε₂ of the transitions between bands is already over 1 at 0.3 eV, the lowest energy that is looked at, so no onset is given. A clear window, in which it stays under 1 just above the plasmon, is looked for only where the plasmon lies under 5 eV.", "At 633 nm, depending on the polarisation, it reflects 56% across c and 52% along c, a contrast of 4 points.", "The absorption of a small sphere of it in water has no strong, clear peak between 0.5 and 5 eV, but rises to 45 μm² per μm³ by 5 eV. The sphere's plasmon needs ε₁ near −3.5 and a small ε₂.", "From 4.13 eV to 4.93 eV, ε₁ is negative for one polarisation and positive for another, and that is the widest of several such stretches. But to count as hyperbolic it has to be larger in size than ε₂ in both, and no such range is 0.05 eV wide. Within that stretch it comes nearest at 4.28 eV, where ε is −5.0 + 16i across c and 1.4 + 12i along c.", "The remaining notes are on the crystal's structure and ground state.", "Another structure of this formula, one built by analogy with a form of TaMoN, in space group P4/nmm, lies 55 meV per atom below the crystal."]}, "run_times": {"this_property": ["r²SCAN single point with independent-particle optics (3 atoms, 1,728 k-points, 42 bands, k·p interpolation between the k-points): 31 s on 4 vCPUs (AMD EPYC)."]}}